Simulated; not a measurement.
{"formula": "C2H7AsO2", "space_group": "C2/c", "property": "relaxed structure and formation energy", "method": {"name": "r²SCAN+rVV10", "program": "dft", "known_error": "On molecular and organic crystals with hydrogen in our tests, none with a Hubbard U, it put 14 formation energies 0.1 eV per atom below their measured enthalpies, and made volumes 5% too small, on average. Its competing phases and elements may have used any of our builds. Put on one zero, their energies agreed within 0.13 meV per atom in nine of ten, but about one magnetic run in fifty ended in another state."}, "notes": ["The hull is built from a list of measured and predicted phases of these elements, in the same method. Most of those were relaxed by a learned potential and then loosely by DFT, which in a few left the potential's cell as it was.", "The formation energy leaves out zero-point energy, which matters with so much hydrogen.", "The cohesive energy is relative to free atoms, and not to free molecules.", "An organic compound can lie far above the hull and still keep, since its bonds change only over high barriers.", "The groups are judged by their atoms' distances, and leave out bonds to metals.", "A label such as C1 counts that element's sites, in the structure's order.", "Our list of phases has no other structure of this formula, so none was compared.", "In a crystal of molecules, the gap in r²SCAN+rVV10 was typically 35 to 45% narrower than by G₀W₀ in our tests."], "values": {"formation_energy_eV_per_atom": -0.481, "energy_above_hull_meV_per_atom": 133, "cohesive_energy_eV_per_atom": 3.86, "band_gap_eV": 5.38, "gap_is_direct": false, "least_direct_gap_eV": 5.39, "density_g_per_cm3": 2.06, "volume_Å3_per_atom": 9.29, "magnetic_order": "none", "covalent_groups_of_non_metals_per_formula_unit": {"C2H7AsO2": 1}, "dimensions_of_bonding": 0, "is_polar": false, "nearest_neighbours_Å": {"H–O": 1.03, "C–H": 1.09, "As–O": 1.67}, "neighbours": {"C1 and C2": "3 H at 1.09 Å and 1 As at 1.91 Å", "H1, H2, H3, H4, H5 and H7": "1 C at 1.09 Å", "H6": "1 O at 1.03 Å, facing 1 O at 1.50 Å (O–H···O 173°)", "As": "2 O at 1.67 and 1.74 Å and 2 C at 1.91 Å", "O1": "1 H at 1.03 Å and 1 As at 1.74 Å", "O2": "1 H at 1.50 Å (bonded to another atom) and 1 As at 1.67 Å"}, "lowest_mixture_of_other_formulas": [{"formula": "H2O", "space_group": "R-3", "share_of_atoms": 0.5, "formation_energy_eV_per_atom": -1.067, "structure_is_from": "the Materials Project"}, {"formula": "CH4", "space_group": "I-43m", "share_of_atoms": 0.312, "formation_energy_eV_per_atom": -0.258, "structure_is_from": "the Materials Project"}, {"formula": "C", "share_of_atoms": 0.104}, {"formula": "As", "share_of_atoms": 0.083}], "energy_above_that_mixture_meV_per_atom": 133}, "measured": ["Measured at 200 K: a = 15.764 Å, b = 6.494 Å, c = 11.302 Å and β = 125.86° (Betz et al., Acta Crystallographica E, 2011; COD 2231343). The relaxed volume is 4.9% smaller. In the measured cell, the relaxed fractional coordinates put every atom but H within 0.11 Å of its measured place, and every H within 0.21 Å. A measured place of H is often rough, above all where it was found with X-rays, which hardly see H and put it too near the atom that it is bonded to.", "Measured: volume 9.77 Å³/atom (200 K, diffraction)."], "structure": {"cell": {"a": 15.417, "b": 6.334, "c": 11.311, "beta": 126.17}, "sites": [["C", "8f", 0.0869, 0.1571, 0.4534], ["C", "8f", 0.1137, 0.2931, 0.7441], ["H", "8f", 0.0012, 0.1931, 0.3881], ["H", "8f", 0.0278, 0.3244, 0.6767], ["H", "8f", 0.1014, -0.0071, 0.4894], ["H", "8f", 0.1202, 0.1892, 0.3926], ["H", "8f", 0.1322, 0.131, 0.7839], ["H", "8f", 0.1572, 0.3159, 0.1398], ["H", "8f", 0.1571, 0.4043, 0.8348], ["As", "8f", 0.1609, 0.3319, 0.6231], ["O", "8f", 0.1246, 0.4148, 0.0509], ["O", "8f", 0.2058, 0.1948, 0.28]], "relaxed_in": "r²SCAN+rVV10", "before_relaxation": {"source": "a measured one from the Crystallography Open Database", "space_group": "C2/c", "cell": {"a": 15.764, "b": 6.494, "c": 11.302, "beta": 125.86}, "sites": [["C", "8f", 0.0922, 0.1666, 0.4586], ["C", "8f", 0.1126, 0.2918, 0.742], ["H", "8f", 0.017, 0.1961, 0.3987], ["H", "8f", 0.0372, 0.3188, 0.6838], ["H", "8f", 0.1039, 0.0218, 0.4887], ["H", "8f", 0.1197, 0.1934, 0.4015], ["H", "8f", 0.1262, 0.1485, 0.7757], ["H", "8f", 0.149, 0.3324, 0.123], ["H", "8f", 0.1491, 0.3843, 0.8266], ["As", "8f", 0.1618, 0.3376, 0.6262], ["O", "8f", 0.1253, 0.418, 0.0547], ["O", "8f", 0.2089, 0.1861, 0.2758]]}}, "notes_on_the_results": {"notes": ["DFT reaches this structure both by itself and after a learned potential has taken the relaxation's first steps. No distortion of lower symmetry was looked for, except any that an order of spins or orbitals brings, so the crystal may be unstable against one.", "The strongest bonds, judged by their lengths, form separate C₂H₇AsO₂ groups, and the shortest contact between those is H–O at 1.50 Å. Between atoms other than H it is O–O at 2.53 Å.", "The formation energy is relative to graphite, H₂ molecules, grey As and O₂ molecules.", "The relaxed crystal is itself among the listed phases, and the Materials Project or the COD lists a sample in its space group.", "No moments survive from a start with parallel spins.", "The band gap is indirect, from a point near k = (0, 0.22, 0) to Γ. At their nearest, the two edges' k-points lie 0.22 Å⁻¹ apart. The least direct gap lies at Γ. Here k is in the reciprocal axes of the conventional cell."]}, "run_times": {"relaxation_and_ground_state": ["The learned potential PET-MAD, first guess at the structure, which DFT may not use (48 atoms): 18 s on 4 vCPUs (Intel Xeon).", "r²SCAN+rVV10 single point, 2 runs (48 atoms, 24 k-points, spin-polarised): 6 to 8 s each on 16 vCPUs (AMD EPYC).", "r²SCAN+rVV10 relaxation, 4 runs (48 atoms): from 14 s (18 k-points, 8 steps) to 21 s (24 k-points, 14 steps) on 16 vCPUs (AMD EPYC), summing to 63 s.", "r²SCAN+rVV10 single point with band energies, 2 runs (48 atoms, 24 k-points): 8 s (bands at 15 k-points) and 13 s (bands at 65 k-points) on 16 vCPUs (AMD EPYC).", "Together these used 27 vCPU-minutes."]}}